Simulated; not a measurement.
{"material": "monolayer GaS on Bi(01-12)", "family": "contacts to monolayer semiconductors", "design": {"channel": "GaS", "contact": "Bi", "face": "(01-12)"}, "system": "monolayer GaS on Bi(01-12)", "channel": "GaS", "contact": "Bi", "contact_structure": "arsenic type", "contact_face": "(01-12)", "method": "One unstrained sheet on a slab of the contact, relaxed in r²SCAN+rVV10 by our DFT code, with 0.1 eV of Gaussian smearing, from a structure that the learned potential PET-MAD had chosen and relaxed. The free sheet's HSE06 band edges, with spin–orbit shifts from r²SCAN in VASP, are placed by the electrostatic potential at the sheet's innermost atoms. The values are the cells' weighted mean.", "check_against_measurements": {"summary": "Against published spectra of 18 monolayers on clean conductors (such as those of Bruix et al.), hole barriers were 0.20 eV off (root mean square, and 0.64 at worst), and the change from one channel to another 0.13 eV off, while three monolayer transistors' electron barriers (Xing et al. and Liu et al.) were 0.16 to 0.63 eV under the calculated ones. The change from one contact to another is much less sure: in those spectra it was 0.23 eV off, no better than predicting no change (0.20), and in devices, mostly of thicker flakes that were calculated as one sheet, it was 0.34 eV off against 0.42, a gain that rests on one laboratory's series, with only 5 of 14 large calculated changes measured at half their size or more. One more measured contact gave no result, as its relaxation didn't settle. A later comparison, with one spectrum each of MoSSe, WSSe, PtTe₂, phosphorene, arsenene and PbI₂ (such as that of Sakano et al.), was worse: their hole barriers were 0.38 eV off (0.73 for phosphorene), and a change of channel 0.41 eV, against 0.73 for predicting none. Beyond those, only the dichalcogenides of Mo and W, PtSe₂, InSe and GaSe were compared. The other properties, the metallic compounds and most of the other contacts weren't.", "properties": {"electron barrier": {"bar": "missed, with an error of 0.23 eV in a change of contact in spectra, against 0.20 for predicting no change, though it met the bar in devices and, over all the spectra, for a change of channel", "least_change_taken_as_resolved": "0.45 eV"}, "hole barrier": {"bar": "missed, with an error of 0.23 eV in a change of contact in spectra, against 0.20 for predicting no change, though it met the bar in devices and, over all the spectra, for a change of channel", "least_change_taken_as_resolved": "0.45 eV"}}, "failed": {"a barrier's change between two contacts, against spectra": "an error in a change of 0.23 eV, against a bar of 0.40 and 0.20 for predicting no change, though it beat that against devices"}}, "limits": "This is an ideal, clean and static contact to an undoped sheet, unlike a metal that is evaporated straight onto one. The free sheet's edges are moved rigidly, which leaves out the contact's screening of the gap and the mixing of their states. Barriers read from transistors can be far lower. Only pure Fe, Co and Ni have spin, and no charge density wave is looked for. The sheet can shift one thin slab's work function by up to about 0.3 eV.", "definitions": "The electron barrier is the sheet's conduction edge less the Fermi level, and the hole barrier the Fermi level less its valence edge. The spacing is between the two facing planes of atoms. The work of separation parts the two without letting either relax.", "free_sheet": {"structure": "GaSe type", "lattice_A": [3.576, 3.576], "ionisation_energy_eV": 6.808, "electron_affinity_eV": 3.534}, "values": {"electron_barrier_eV": 0.617, "hole_barrier_eV": 2.657, "work_function_of_slab_underside_eV": 4.137, "vacuum_level_change_on_adding_sheet_eV": 0.022, "rigid_work_of_separation_J_per_m2": 0.261, "spacing_between_outer_planes_A": 3.473}, "cells": [{"contact_thickness": "6 planes", "contact_strains": [0.0159, 0.0075], "area_A2": 199.33, "weight": 0.5, "values": {"electron_barrier_eV": 0.722, "hole_barrier_eV": 2.552, "work_function_of_slab_underside_eV": 4.297, "vacuum_level_change_on_adding_sheet_eV": -0.036, "rigid_work_of_separation_J_per_m2": 0.249, "spacing_between_outer_planes_A": 3.581}, "largest_force_eV_per_A": 0.038, "structure_from_learned_potential": {"cell_A": [[-10.728, 0.0, 0.0], [-3.576, -18.581, 0.0], [0.0, 0.0, 28.524]], "symbols": ["Ga", "Ga", "S", "S", "Ga", "Ga", "S", "S", "Ga", "Ga", "S", "S", "Ga", "Ga", "S", "S", "Ga", "Ga", "S", "S", "Ga", "Ga", "S", "S", "Ga", "Ga", "S", "S", "Ga", "Ga", "S", "S", "Ga", "Ga", "S", "S", "Ga", "Ga", "S", "S", "Ga", "Ga", "S", "S", "Ga", "Ga", "S", "S", "Ga", "Ga", "S", "S", "Ga", "Ga", "S", "S", "Ga", "Ga", "S", "S", "Ga", "Ga", "S", "S", "Ga", "Ga", "S", "S", "Ga", "Ga", "S", "S", "Bi", "Bi", "Bi", "Bi", "Bi", "Bi", "Bi", "Bi", "Bi", "Bi", "Bi", "Bi", "Bi", "Bi", "Bi", "Bi", "Bi", "Bi", "Bi", "Bi", "Bi", "Bi", "Bi", "Bi", "Bi", "Bi", "Bi", "Bi", "Bi", "Bi", "Bi", "Bi", "Bi", "Bi", "Bi", "Bi", "Bi", "Bi", "Bi", "Bi", "Bi", "Bi", "Bi", "Bi", "Bi", "Bi", "Bi", "Bi", "Bi", "Bi", "Bi", "Bi", "Bi", "Bi"], "positions_A": [[-13.249, -17.807, 20.428], [-13.251, -17.806, 17.977], [-13.25, -15.74, 21.502], [-13.266, -15.751, 16.869], [-9.679, -17.805, 20.42], [-9.693, -17.797, 17.964], [-9.676, -15.739, 21.495], [-9.688, -15.741, 16.856], [-11.465, -14.712, 20.412], [-11.474, -14.711, 17.959], [-11.46, -12.646, 21.491], [-11.462, -12.642, 16.869], [-6.099, -17.808, 20.439], [-6.105, -17.809, 17.99], [-6.101, -15.736, 21.498], [-6.101, -15.748, 16.892], [-7.889, -14.709, 20.412], [-7.903, -14.708, 17.959], [-7.878, -12.645, 21.492], [-7.887, -12.647, 16.858], [-9.668, -11.618, 20.416], [-9.67, -11.621, 17.967], [-9.665, -9.552, 21.497], [-9.66, -9.544, 16.894], [-11.453, -8.517, 20.422], [-11.455, -8.515, 17.973], [-11.454, -6.455, 21.512], [-11.445, -6.443, 16.885], [-4.307, -14.709, 20.421], [-4.309, -14.709, 17.973], [-4.305, -12.642, 21.49], [-4.301, -12.656, 16.861], [-6.091, -11.615, 20.403], [-6.091, -11.616, 17.949], [-6.081, -9.556, 21.497], [-6.086, -9.55, 16.85], [-7.869, -8.524, 20.427], [-7.859, -8.529, 17.98], [-7.875, -6.458, 21.509], [-7.867, -6.45, 16.911], [-9.665, -5.421, 20.44], [-9.66, -5.419, 17.992], [-9.666, -3.357, 21.524], [-9.667, -3.357, 16.89], [-2.517, -11.612, 20.407], [-2.521, -11.607, 17.956], [-2.515, -9.55, 21.492], [-2.503, -9.541, 16.857], [-4.3, -8.52, 20.408], [-4.297, -8.516, 17.951], [-4.297, -6.462, 21.511], [-4.298, -6.44, 16.867], [-6.082, -5.424, 20.441], [-6.073, -5.422, 17.994], [-6.096, -3.356, 21.519], [-6.091, -3.355, 16.909], [-7.883, -2.323, 20.437], [-7.882, -2.316, 17.986], [-7.885, -0.255, 21.51], [-7.897, -0.263, 16.869], [-2.513, -5.424, 20.433], [-2.515, -5.422, 17.979], [-2.517, -3.36, 21.521], [-2.52, -3.346, 16.903], [-4.305, -2.323, 20.449], [-4.309, -2.321, 18.002], [-4.317, -0.251, 21.513], [-4.317, -0.262, 16.9], [-0.727, -2.328, 20.448], [-0.726, -2.329, 17.998], [-0.733, -0.256, 21.514], [-0.744, -0.267, 16.902], [-0.263, 0.193, 13.395], [-6.634, -1.887, 13.395], [-2.268, -3.98, 13.394], [-8.641, -6.01, 13.397], [-4.27, -8.1, 13.402], [-10.619, -10.165, 13.392], [-6.244, -12.208, 13.4], [-12.585, -14.283, 13.4], [-8.216, -16.352, 13.39], [-11.785, -17.209, 13.409], [-3.847, -0.707, 13.409], [-10.222, -2.753, 13.404], [-5.852, -4.824, 13.396], [-12.216, -6.914, 13.416], [-7.842, -8.948, 13.391], [-3.465, -11.019, 13.407], [-9.808, -13.091, 13.404], [-5.439, -15.138, 13.403], [-11.363, -17.436, 10.255], [-3.416, -0.92, 10.255], [-9.774, -2.984, 10.255], [-5.403, -5.049, 10.255], [-11.76, -7.114, 10.255], [-7.39, -9.178, 10.255], [-3.019, -11.243, 10.255], [-9.376, -13.307, 10.255], [-5.006, -15.372, 10.255], [-8.486, -16.262, 10.222], [-4.115, -18.326, 10.222], [-6.896, -1.81, 10.222], [-2.526, -3.874, 10.222], [-8.883, -5.939, 10.222], [-4.512, -8.004, 10.222], [-10.87, -10.068, 10.222], [-6.499, -12.133, 10.222], [-12.856, -14.197, 10.222], [-8.422, -16.292, 7.0], [-4.052, -18.356, 7.0], [-6.833, -1.84, 7.0], [-2.462, -3.904, 7.0], [-8.82, -5.969, 7.0], [-4.449, -8.034, 7.0], [-10.806, -10.098, 7.0], [-6.436, -12.163, 7.0], [-12.793, -14.227, 7.0], [-5.545, -15.117, 7.086], [-11.902, -17.182, 7.086], [-3.956, -0.665, 7.086], [-10.313, -2.73, 7.086], [-5.942, -4.794, 7.086], [-1.572, -6.859, 7.086], [-7.929, -8.924, 7.086], [-3.558, -10.988, 7.086], [-9.916, -13.053, 7.086]]}, "structure_after_dft": {"cell_A": [[-10.728, 0.0, 0.0], [-3.576, -18.581, 0.0], [0.0, 0.0, 28.524]], "symbols": ["Ga", "Ga", "S", "S", "Ga", "Ga", "S", "S", "Ga", "Ga", "S", "S", "Ga", "Ga", "S", "S", "Ga", "Ga", "S", "S", "Ga", "Ga", "S", "S", "Ga", "Ga", "S", "S", "Ga", "Ga", "S", "S", "Ga", "Ga", "S", "S", "Ga", "Ga", "S", "S", "Ga", "Ga", "S", "S", "Ga", "Ga", "S", "S", "Ga", "Ga", "S", "S", "Ga", "Ga", "S", "S", "Ga", "Ga", "S", "S", "Ga", "Ga", "S", "S", "Ga", "Ga", "S", "S", "Ga", "Ga", "S", "S", "Bi", "Bi", "Bi", "Bi", "Bi", "Bi", "Bi", "Bi", "Bi", "Bi", "Bi", "Bi", "Bi", "Bi", "Bi", "Bi", "Bi", "Bi", "Bi", "Bi", "Bi", "Bi", "Bi", "Bi", "Bi", "Bi", "Bi", "Bi", "Bi", "Bi", "Bi", "Bi", "Bi", "Bi", "Bi", "Bi", "Bi", "Bi", "Bi", "Bi", "Bi", "Bi", "Bi", "Bi", "Bi", "Bi", "Bi", "Bi", "Bi", "Bi", "Bi", "Bi", "Bi", "Bi"], "positions_A": [[-13.254, -17.813, 20.449], [-13.251, -17.814, 18.01], [-13.252, -15.743, 21.513], [-13.264, -15.757, 16.917], [-9.684, -17.807, 20.444], [-9.689, -17.806, 18.003], [-9.682, -15.738, 21.507], [-9.685, -15.75, 16.905], [-11.47, -14.713, 20.425], [-11.473, -14.714, 17.984], [-11.463, -12.65, 21.5], [-11.467, -12.647, 16.907], [-6.103, -17.811, 20.462], [-6.104, -17.813, 18.029], [-6.106, -15.737, 21.514], [-6.101, -15.757, 16.937], [-7.894, -14.712, 20.427], [-7.898, -14.713, 17.986], [-7.884, -12.648, 21.501], [-7.889, -12.651, 16.898], [-9.673, -11.619, 20.428], [-9.675, -11.622, 17.99], [-9.67, -9.56, 21.513], [-9.667, -9.545, 16.936], [-11.458, -8.52, 20.447], [-11.459, -8.519, 18.01], [-11.46, -6.461, 21.532], [-11.448, -6.448, 16.941], [-4.312, -14.714, 20.439], [-4.311, -14.716, 18.004], [-4.311, -12.646, 21.502], [-4.305, -12.658, 16.912], [-6.097, -11.619, 20.419], [-6.096, -11.619, 17.977], [-6.086, -9.562, 21.51], [-6.092, -9.55, 16.902], [-7.876, -8.527, 20.449], [-7.869, -8.528, 18.014], [-7.88, -6.466, 21.534], [-7.873, -6.454, 16.959], [-9.668, -5.425, 20.468], [-9.663, -5.425, 18.033], [-9.671, -3.36, 21.544], [-9.668, -3.363, 16.95], [-2.522, -11.615, 20.427], [-2.521, -11.613, 17.99], [-2.52, -9.556, 21.511], [-2.509, -9.548, 16.908], [-4.304, -8.523, 20.43], [-4.302, -8.521, 17.986], [-4.303, -6.469, 21.529], [-4.304, -6.446, 16.923], [-6.09, -5.428, 20.468], [-6.082, -5.426, 18.033], [-6.101, -3.362, 21.542], [-6.093, -3.36, 16.959], [-7.887, -2.326, 20.465], [-7.883, -2.325, 18.026], [-7.89, -0.257, 21.53], [-7.893, -0.271, 16.924], [-2.519, -5.426, 20.457], [-2.518, -5.426, 18.017], [-2.523, -3.364, 21.542], [-2.523, -3.353, 16.956], [-4.312, -2.327, 20.473], [-4.312, -2.326, 18.039], [-4.321, -0.255, 21.531], [-4.315, -0.267, 16.954], [-0.734, -2.331, 20.471], [-0.729, -2.333, 18.034], [-0.736, -0.259, 21.534], [-0.744, -0.272, 16.952], [-0.244, 0.152, 13.346], [-6.612, -1.924, 13.349], [-2.243, -4.0, 13.345], [-8.608, -6.052, 13.345], [-4.243, -8.125, 13.355], [-10.591, -10.195, 13.348], [-6.218, -12.24, 13.351], [-12.566, -14.311, 13.355], [-8.194, -16.38, 13.348], [-11.777, -17.234, 13.304], [-3.839, -0.729, 13.298], [-10.203, -2.784, 13.297], [-5.835, -4.854, 13.296], [-12.2, -6.931, 13.303], [-7.824, -8.983, 13.295], [-3.451, -11.044, 13.302], [-9.798, -13.118, 13.3], [-5.428, -15.165, 13.294], [-11.363, -17.436, 10.175], [-3.416, -0.92, 10.175], [-9.774, -2.984, 10.175], [-5.403, -5.049, 10.175], [-11.76, -7.114, 10.175], [-7.39, -9.178, 10.175], [-3.019, -11.243, 10.175], [-9.376, -13.307, 10.175], [-5.006, -15.372, 10.175], [-8.486, -16.262, 10.194], [-4.115, -18.326, 10.194], [-6.896, -1.81, 10.194], [-2.526, -3.874, 10.194], [-8.883, -5.939, 10.194], [-4.512, -8.004, 10.194], [-10.87, -10.068, 10.194], [-6.499, -12.133, 10.194], [-12.856, -14.197, 10.194], [-8.422, -16.292, 7.036], [-4.052, -18.356, 7.036], [-6.833, -1.84, 7.036], [-2.462, -3.904, 7.036], [-8.82, -5.969, 7.036], [-4.449, -8.034, 7.036], [-10.806, -10.098, 7.036], [-6.436, -12.163, 7.036], [-12.793, -14.227, 7.036], [-5.545, -15.117, 7.028], [-11.902, -17.182, 7.028], [-3.956, -0.665, 7.028], [-10.313, -2.73, 7.028], [-5.942, -4.794, 7.028], [-1.572, -6.859, 7.028], [-7.929, -8.924, 7.028], [-3.558, -10.988, 7.028], [-9.916, -13.053, 7.028]]}}, {"contact_thickness": "8 planes", "contact_strains": [0.0159, 0.0075], "area_A2": 199.33, "weight": 0.5, "values": {"electron_barrier_eV": 0.513, "hole_barrier_eV": 2.761, "work_function_of_slab_underside_eV": 3.976, "vacuum_level_change_on_adding_sheet_eV": 0.081, "rigid_work_of_separation_J_per_m2": 0.273, "spacing_between_outer_planes_A": 3.364}, "largest_force_eV_per_A": 0.04, "structure_from_learned_potential": {"cell_A": [[-10.728, 0.0, 0.0], [-3.576, -18.581, 0.0], [0.0, 0.0, 31.707]], "symbols": ["Ga", "Ga", "S", "S", "Ga", "Ga", "S", "S", "Ga", "Ga", "S", "S", "Ga", "Ga", "S", "S", "Ga", "Ga", "S", "S", "Ga", "Ga", "S", "S", "Ga", "Ga", "S", "S", "Ga", "Ga", "S", "S", "Ga", "Ga", "S", "S", "Ga", "Ga", "S", "S", "Ga", "Ga", "S", "S", "Ga", "Ga", "S", "S", "Ga", "Ga", "S", "S", "Ga", "Ga", "S", "S", "Ga", "Ga", "S", "S", "Ga", "Ga", "S", "S", "Ga", "Ga", "S", "S", "Ga", "Ga", "S", "S", "Bi", "Bi", "Bi", "Bi", "Bi", "Bi", "Bi", "Bi", "Bi", "Bi", "Bi", "Bi", "Bi", "Bi", "Bi", "Bi", "Bi", "Bi", "Bi", "Bi", "Bi", "Bi", "Bi", "Bi", "Bi", "Bi", "Bi", "Bi", "Bi", "Bi", "Bi", "Bi", "Bi", "Bi", "Bi", "Bi", "Bi", "Bi", "Bi", "Bi", "Bi", "Bi", "Bi", "Bi", "Bi", "Bi", "Bi", "Bi", "Bi", "Bi", "Bi", "Bi", "Bi", "Bi", "Bi", "Bi", "Bi", "Bi", "Bi", "Bi", "Bi", "Bi", "Bi", "Bi", "Bi", "Bi", "Bi", "Bi", "Bi", "Bi", "Bi", "Bi"], "positions_A": [[-13.266, -17.803, 23.612], [-13.27, -17.804, 21.161], [-13.264, -15.737, 24.685], [-13.28, -15.75, 20.048], [-9.696, -17.799, 23.605], [-9.712, -17.794, 21.153], [-9.695, -15.734, 24.68], [-9.704, -15.737, 20.046], [-11.482, -14.706, 23.595], [-11.492, -14.706, 21.142], [-11.478, -12.641, 24.674], [-11.478, -12.638, 20.045], [-6.114, -17.804, 23.62], [-6.122, -17.808, 21.173], [-6.114, -15.732, 24.682], [-6.123, -15.746, 20.079], [-7.905, -14.705, 23.602], [-7.92, -14.706, 21.152], [-7.897, -12.64, 24.679], [-7.901, -12.644, 20.053], [-9.686, -11.613, 23.6], [-9.688, -11.617, 21.151], [-9.682, -9.548, 24.683], [-9.677, -9.54, 20.074], [-11.471, -8.516, 23.608], [-11.471, -8.511, 21.16], [-11.471, -6.452, 24.697], [-11.462, -6.435, 20.086], [-4.32, -14.707, 23.602], [-4.325, -14.708, 21.154], [-4.318, -12.641, 24.677], [-4.323, -12.651, 20.046], [-6.106, -11.614, 23.597], [-6.108, -11.615, 21.146], [-6.1, -9.551, 24.683], [-6.098, -9.548, 20.051], [-7.888, -8.52, 23.612], [-7.878, -8.524, 21.165], [-7.89, -6.456, 24.7], [-7.885, -6.449, 20.089], [-9.678, -5.421, 23.629], [-9.673, -5.419, 21.184], [-9.683, -3.354, 24.708], [-9.683, -3.357, 20.094], [-2.534, -11.609, 23.59], [-2.536, -11.604, 21.136], [-2.531, -9.549, 24.681], [-2.521, -9.534, 20.043], [-4.316, -8.517, 23.6], [-4.311, -8.512, 21.147], [-4.318, -6.456, 24.696], [-4.31, -6.44, 20.06], [-6.103, -5.421, 23.621], [-6.091, -5.419, 21.173], [-6.111, -3.354, 24.703], [-6.109, -3.351, 20.087], [-7.898, -2.32, 23.624], [-7.896, -2.314, 21.176], [-7.902, -0.251, 24.694], [-7.914, -0.263, 20.061], [-2.532, -5.418, 23.623], [-2.533, -5.413, 21.174], [-2.537, -3.352, 24.707], [-2.535, -3.342, 20.092], [-4.324, -2.318, 23.629], [-4.326, -2.317, 21.182], [-4.333, -0.247, 24.695], [-4.338, -0.256, 20.086], [-0.746, -2.322, 23.634], [-0.744, -2.324, 21.188], [-0.749, -0.251, 24.701], [-0.76, -0.267, 20.086], [-0.204, 0.136, 16.609], [-6.56, -1.951, 16.612], [-2.198, -4.033, 16.61], [-8.573, -6.066, 16.611], [-4.191, -8.156, 16.61], [-10.548, -10.212, 16.61], [-6.167, -12.263, 16.613], [-12.52, -14.337, 16.613], [-8.138, -16.41, 16.612], [-11.669, -17.281, 16.622], [-3.715, -0.787, 16.624], [-10.095, -2.827, 16.62], [-5.73, -4.902, 16.621], [-12.084, -6.992, 16.622], [-7.724, -9.025, 16.62], [-3.338, -11.098, 16.622], [-9.694, -13.165, 16.621], [-5.312, -15.219, 16.622], [-11.363, -17.436, 13.6], [-3.416, -0.92, 13.6], [-9.774, -2.984, 13.6], [-5.403, -5.049, 13.6], [-11.76, -7.114, 13.6], [-7.39, -9.178, 13.6], [-3.019, -11.243, 13.6], [-9.376, -13.307, 13.6], [-5.006, -15.372, 13.6], [-8.486, -16.262, 13.588], [-4.115, -18.326, 13.588], [-6.896, -1.81, 13.588], [-2.526, -3.874, 13.588], [-8.883, -5.939, 13.588], [-4.512, -8.004, 13.588], [-10.87, -10.068, 13.588], [-6.499, -12.133, 13.588], [-12.856, -14.197, 13.588], [-8.422, -16.292, 10.029], [-4.052, -18.356, 10.029], [-6.833, -1.84, 10.029], [-2.462, -3.904, 10.029], [-8.82, -5.969, 10.029], [-4.449, -8.034, 10.029], [-10.806, -10.098, 10.029], [-6.436, -12.163, 10.029], [-12.793, -14.227, 10.029], [-5.545, -15.117, 10.025], [-11.902, -17.182, 10.025], [-3.956, -0.665, 10.025], [-10.313, -2.73, 10.025], [-5.942, -4.794, 10.025], [-1.572, -6.859, 10.025], [-7.929, -8.924, 10.025], [-3.558, -10.988, 10.025], [-9.916, -13.053, 10.025], [-5.481, -15.147, 7.011], [-11.839, -17.212, 7.011], [-3.892, -0.695, 7.011], [-10.249, -2.76, 7.011], [-5.879, -4.824, 7.011], [-1.508, -6.889, 7.011], [-7.865, -8.954, 7.011], [-3.495, -11.018, 7.011], [-9.852, -13.083, 7.011], [-13.332, -13.972, 7.0], [-8.961, -16.037, 7.0], [-4.591, -18.102, 7.0], [-7.372, -1.585, 7.0], [-3.002, -3.65, 7.0], [-9.359, -5.714, 7.0], [-4.988, -7.779, 7.0], [-11.345, -9.843, 7.0], [-6.975, -11.908, 7.0]]}, "structure_after_dft": {"cell_A": [[-10.728, 0.0, 0.0], [-3.576, -18.581, 0.0], [0.0, 0.0, 31.707]], "symbols": ["Ga", "Ga", "S", "S", "Ga", "Ga", "S", "S", "Ga", "Ga", "S", "S", "Ga", "Ga", "S", "S", "Ga", "Ga", "S", "S", "Ga", "Ga", "S", "S", "Ga", "Ga", "S", "S", "Ga", "Ga", "S", "S", "Ga", "Ga", "S", "S", "Ga", "Ga", "S", "S", "Ga", "Ga", "S", "S", "Ga", "Ga", "S", "S", "Ga", "Ga", "S", "S", "Ga", "Ga", "S", "S", "Ga", "Ga", "S", "S", "Ga", "Ga", "S", "S", "Ga", "Ga", "S", "S", "Ga", "Ga", "S", "S", "Bi", "Bi", "Bi", "Bi", "Bi", "Bi", "Bi", "Bi", "Bi", "Bi", "Bi", "Bi", "Bi", "Bi", "Bi", "Bi", "Bi", "Bi", "Bi", "Bi", "Bi", "Bi", "Bi", "Bi", "Bi", "Bi", "Bi", "Bi", "Bi", "Bi", "Bi", "Bi", "Bi", "Bi", "Bi", "Bi", "Bi", "Bi", "Bi", "Bi", "Bi", "Bi", "Bi", "Bi", "Bi", "Bi", "Bi", "Bi", "Bi", "Bi", "Bi", "Bi", "Bi", "Bi", "Bi", "Bi", "Bi", "Bi", "Bi", "Bi", "Bi", "Bi", "Bi", "Bi", "Bi", "Bi", "Bi", "Bi", "Bi", "Bi", "Bi", "Bi"], "positions_A": [[-13.26, -17.802, 23.623], [-13.261, -17.808, 21.188], [-13.263, -15.729, 24.675], [-13.275, -15.761, 20.077], [-9.692, -17.802, 23.604], [-9.699, -17.805, 21.162], [-9.695, -15.726, 24.653], [-9.702, -15.743, 20.075], [-11.487, -14.7, 23.574], [-11.49, -14.7, 21.135], [-11.478, -12.641, 24.659], [-11.473, -12.632, 20.055], [-6.121, -17.794, 23.631], [-6.128, -17.797, 21.194], [-6.116, -15.722, 24.683], [-6.111, -15.75, 20.075], [-7.9, -14.706, 23.581], [-7.904, -14.707, 21.139], [-7.894, -12.64, 24.651], [-7.908, -12.642, 20.061], [-9.689, -11.611, 23.589], [-9.69, -11.607, 21.15], [-9.685, -9.555, 24.682], [-9.661, -9.523, 20.107], [-11.467, -8.51, 23.609], [-11.464, -8.502, 21.168], [-11.466, -6.457, 24.71], [-11.46, -6.431, 20.101], [-4.326, -14.706, 23.596], [-4.326, -14.71, 21.153], [-4.321, -12.637, 24.653], [-4.314, -12.646, 20.061], [-6.106, -11.608, 23.572], [-6.109, -11.609, 21.128], [-6.088, -9.561, 24.683], [-6.104, -9.536, 20.065], [-7.882, -8.524, 23.635], [-7.87, -8.522, 21.203], [-7.893, -6.456, 24.708], [-7.871, -6.442, 20.16], [-9.682, -5.413, 23.644], [-9.679, -5.412, 21.204], [-9.672, -3.355, 24.733], [-9.684, -3.352, 20.116], [-2.532, -11.607, 23.576], [-2.53, -11.603, 21.138], [-2.528, -9.55, 24.666], [-2.517, -9.532, 20.068], [-4.315, -8.516, 23.594], [-4.313, -8.509, 21.148], [-4.308, -6.469, 24.711], [-4.313, -6.426, 20.101], [-6.094, -5.418, 23.659], [-6.081, -5.411, 21.228], [-6.112, -3.349, 24.727], [-6.099, -3.357, 20.136], [-7.896, -2.32, 23.638], [-7.896, -2.321, 21.194], [-7.895, -0.249, 24.699], [-7.91, -0.265, 20.092], [-2.528, -5.425, 23.64], [-2.526, -5.421, 21.201], [-2.537, -3.357, 24.717], [-2.533, -3.338, 20.166], [-4.327, -2.31, 23.658], [-4.328, -2.306, 21.223], [-4.333, -0.236, 24.711], [-4.325, -0.262, 20.105], [-0.735, -2.327, 23.665], [-0.732, -2.331, 21.234], [-0.751, -0.243, 24.701], [-0.76, -0.274, 20.156], [-0.203, 0.14, 16.725], [-6.578, -1.94, 16.741], [-2.205, -4.031, 16.729], [-8.59, -6.063, 16.726], [-4.212, -8.151, 16.742], [-10.57, -10.225, 16.73], [-6.182, -12.261, 16.736], [-12.533, -14.327, 16.74], [-8.147, -16.41, 16.742], [-11.692, -17.265, 16.44], [-3.751, -0.776, 16.442], [-10.119, -2.822, 16.438], [-5.762, -4.888, 16.444], [-12.118, -6.979, 16.438], [-7.76, -9.019, 16.442], [-3.371, -11.085, 16.438], [-9.719, -13.164, 16.44], [-5.344, -15.21, 16.436], [-11.363, -17.436, 13.424], [-3.416, -0.92, 13.424], [-9.774, -2.984, 13.424], [-5.403, -5.049, 13.424], [-11.76, -7.114, 13.424], [-7.39, -9.178, 13.424], [-3.019, -11.243, 13.424], [-9.376, -13.307, 13.424], [-5.006, -15.372, 13.424], [-8.486, -16.262, 13.701], [-4.115, -18.326, 13.701], [-6.896, -1.81, 13.701], [-2.526, -3.874, 13.701], [-8.883, -5.939, 13.701], [-4.512, -8.004, 13.701], [-10.87, -10.068, 13.701], [-6.499, -12.133, 13.701], [-12.856, -14.197, 13.701], [-8.422, -16.292, 10.191], [-4.052, -18.356, 10.191], [-6.833, -1.84, 10.191], [-2.462, -3.904, 10.191], [-8.82, -5.969, 10.191], [-4.449, -8.034, 10.191], [-10.806, -10.098, 10.191], [-6.436, -12.163, 10.191], [-12.793, -14.227, 10.191], [-5.545, -15.117, 9.882], [-11.902, -17.182, 9.882], [-3.956, -0.665, 9.882], [-10.313, -2.73, 9.882], [-5.942, -4.794, 9.882], [-1.572, -6.859, 9.882], [-7.929, -8.924, 9.882], [-3.558, -10.988, 9.882], [-9.916, -13.053, 9.882], [-5.481, -15.147, 6.86], [-11.839, -17.212, 6.86], [-3.892, -0.695, 6.86], [-10.249, -2.76, 6.86], [-5.879, -4.824, 6.86], [-1.508, -6.889, 6.86], [-7.865, -8.954, 6.86], [-3.495, -11.018, 6.86], [-9.852, -13.083, 6.86], [-13.332, -13.972, 7.174], [-8.961, -16.037, 7.174], [-4.591, -18.102, 7.174], [-7.372, -1.585, 7.174], [-3.002, -3.65, 7.174], [-9.359, -5.714, 7.174], [-4.988, -7.779, 7.174], [-11.345, -9.843, 7.174], [-6.975, -11.908, 7.174]]}}], "run_times": ["starting structure from the learned potential PET-MAD, 2 runs (126 to 144 atoms): 44 to 49 s each on 16 vCPUs (AMD EPYC).", "r²SCAN+rVV10 relaxation in our DFT code, 2 runs (126 to 144 atoms): 702 to 1,683 s each on 60 vCPUs (AMD EPYC).", "r²SCAN+rVV10 single point in our DFT code, 2 runs (126 to 144 atoms): 177 to 248 s each on 60 vCPUs (AMD EPYC).", "r²SCAN+rVV10 single points on the whole and its two parts in our DFT code, 2 runs (126 to 144 atoms): 404 to 477 s each on 60 vCPUs (AMD EPYC)."]}